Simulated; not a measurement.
{"material": "amorphous Sb₂₁Ga₆Te₇₃", "family": "chalcogenide glasses", "design": {"Ge": 0, "As": 0, "Sb": 21, "Si": 0, "Ga": 6, "chalcogens": {"Te": 100}}, "nominal_atomic_percent": {"Sb": 21, "Ga": 6, "Te": 73.0}, "method": "A learned potential (a NEP fitted to r²SCAN-D3) cooled 16 melts of about 400 atoms from 1400 K at 0.5 K/ps in LAMMPS. The melts were cooled under 0.1 GPa, which was then released. The densities and neighbours are the potential's, at 300 K, over the 16 that stayed amorphous. The mean coordination counts an atom's neighbours, which lie within 1.18 times the sum of the covalent radii. The neighbours are counted in the same way. The rest are means over small cells, which the potential quenched faster. r²SCAN-D3 in the DFT code relaxed the atoms without spin, in a cell whose volume the potential had set, and HSE06 was run on the result. A gap lies between a cell's highest filled and lowest empty levels at Γ. The gap without tail states leaves about four orbitals per hundred atoms out of each band. The formation energy is from the elements' crystals, with no correction. The quench is many orders of magnitude faster than any real melt's, and the glass has no hydrogen or pores, so a deposited film may be denser or lighter. This composition may crystallise or unmix when it is really melted. In tests r²SCAN-D3 lowered the potential's resting cells by 20 to 75 meV/atom, so the potential's structures are approximate. No glass with Sb and without Ge was compared with measurements. In such selenides this potential has given Sb four Se at 2.72 Å, where measured Ge–Ga–Sb–Se glasses have three at 2.58 Å, so this network may be its artefact.", "check_against_measurements": {"summary": "This method's density was compared with 44 bulk chalcogenide glasses. It was 5% low on average and 12% low at worst, and a change between any two was off by 4.4% (root mean square). Between like glasses of one series it did no better than keeping the volume of an atom constant. The error follows the composition, for a reason that is unchecked. Ge–As–Se glasses with at most 25% Ge and at least 60% Se were 6 to 10% too light and GeS₂ 12%, while selenides with 33 to 40% Ge were within 2%, glasses with Ga within about 3%, and tellurides 0 to 5% too light. The number density is the same quantity over the known mean mass, so it has the same errors. No deposited film was compared, and nor was any gap, formation energy or coordination number.", "properties": {"density": {"bar": "met", "least_change_taken_as_resolved": "13%"}, "number density": {"bar": "met", "least_change_taken_as_resolved": "13%"}}}, "density_g_per_cm3": {"mean": 5.91, "standard_error": 0.006}, "atoms_per_nm3": {"mean": 28.961, "standard_error": 0.029}, "mean_coordination": {"mean": 2.992, "standard_error": 0.013}, "formation_energy_ev_per_atom": {"mean": -0.024, "standard_error": 0.003}, "r2scan_gap_ev": {"mean": 0.293, "standard_error": 0.063}, "r2scan_gap_without_tail_states_ev": {"mean": 0.927, "standard_error": 0.044}, "hse06_gap_ev": {"mean": 0.439, "standard_error": 0.093}, "hse06_gap_without_tail_states_ev": {"mean": 1.202, "standard_error": 0.049}, "each_glass_density_g_per_cm3": [5.899, 5.886, 5.904, 5.895, 5.931, 5.942, 5.901, 5.944, 5.905, 5.905, 5.884, 5.962, 5.927, 5.901, 5.902, 5.878], "neighbours": {"Ga": {"Te": {"number": 4.003, "distance_angstrom": 2.658}}, "Sb": {"Sb": {"number": 0.019, "distance_angstrom": 3.014}, "Te": {"number": 4.042, "distance_angstrom": 2.995}}, "Te": {"Ga": {"number": 0.329, "distance_angstrom": 2.658}, "Sb": {"number": 1.163, "distance_angstrom": 2.995}, "Te": {"number": 1.11, "distance_angstrom": 2.956}}}, "small_cells": {"asked": 6, "relaxed": 6, "with_hse06": 6, "whose_relaxation_ended_early": 0, "with_crystalline_order": 0}, "run_times": ["a learned potential's quench at 0.5 K/ps in LAMMPS, 4 melts to a run, 4 runs (400 atoms): 5,976 to 7,506 s each on 4 vCPUs (AMD EPYC).", "a learned potential's quench of 6 small cells in LAMMPS (81 atoms): 213 s on 4 vCPUs (AMD EPYC).", "r²SCAN-D3 relaxation, 6 runs (81 to 82 atoms): 97 to 754 s each on 16 vCPUs (AMD EPYC).", "r²SCAN-D3 single point, 6 runs (81 to 82 atoms): 11 to 35 s each on 16 vCPUs (AMD EPYC, Intel Xeon).", "HSE06 single point, 6 runs (81 to 82 atoms): 33 to 52 s each on 16 vCPUs (AMD EPYC)."]}